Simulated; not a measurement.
{"property": "adsorption energy", "adsorbate": "MoCl5", "adsorbate_name": "molybdenum pentachloride", "adsorbate_formula": "Cl5Mo", "surface": "Ru(0001), with a full layer of H in fcc hollows", "series": ["Adsorption of compounds of Mo on Ru(0001), with a full layer of H in fcc hollows, changing the ligands", "Adsorption of the compounds MCl5 on Ru(0001), with a full layer of H in fcc hollows, changing the central atom M", "Adsorption of MoCl5 on Ru(0001), changing how the surface is ended"], "definition": "The energy of the slab with one adsorbate, less those of the relaxed clean slab and the free adsorbate, so that a negative one means binding. It has no zero-point, thermal or spin–orbit term.", "method": "Plane-wave PAW DFT, with a dipole correction and Gaussian smearing of 0.2 eV, extrapolated to none. r²SCAN+rVV10 relaxed the slabs at a cutoff of 570 eV with a shifted 2×2 mesh, and their energies are single points with a shifted 3×3 mesh. rev-vdW-DF2 and vdW-DF2 each relaxed the lowest structure and its references again, with no search of its own (so a looser form may be lower in it) and with the slab scaled to its own lattice, at 510 eV (570 for vdW-DF2). The free adsorbate is in a box, at Γ with 0.01 eV of smearing. The DFT code's cutoffs are the middle of a smooth edge, and its single points have its search for lower electronic states. Its runs with the adsorbate are spin-polarised, with a free moment.", "slab": "The slab was cut from the bulk crystal, with 4 atomic layers. The lowest 2 are held at the bulk's places. Its cell has 64 Ru and 16 H, and one adsorbate on one side, which is 0.99 per nm².", "search": "The learned potential PET-MAD with D3 and another learned potential proposed poses from 208 starts and 48 further moves. DFT took a few steps in 10 trials, and went on to relax 5. The search was for the whole molecule, and didn't look for its reactions, whose products may lie much lower. Starts were put in contact, so a barrier may lie between the gas and a structure here.", "known_errors": "This sort of face wasn't checked against measurements. On others r²SCAN+rVV10 mostly bound small adsorbates too strongly, with mean errors of 23% for atoms, radicals and CO on bare metals, 31% for other molecules there and 41% on bare conducting compounds. Against the RPA on its own structures, on Cu, Ru, Mo and TiN, r²SCAN+rVV10 bound molecules more strongly by 0.42 eV on average (44%, in 38 cases), and atoms and radicals by 0.45 eV (12%, in 17). rev-vdW-DF2 did so by 21% and 13%. In 70 random cases, two searches that were at least as thorough as this one differed by over 0.05 eV in five (by up to 1.2 eV, or about 50%), and in a sixth only one of them found a minimum with the molecule whole. So a lower structure is missed in a few per cent or more. In 25 cases, 1.3 to 2 times the area moved the energy by 0.02 eV on average (1%), and 0.19 at most. On ten metallic faces two more held layers moved CO's and O's energies by 0.06 eV on average (2%), and by 0.13 at most.", "adsorption_energy_eV": {"r²SCAN+rVV10": -0.84, "rev-vdW-DF2": -0.66, "vdW-DF2": -0.67}, "agreement": "The 3 functionals agree on the sign. They span 0.18 eV, or 21% of r²SCAN+rVV10's value.", "log10_of_the_desorption_rate_per_s": {"about": "Only an estimate, which takes the binding energy for the barrier. Its prefactor of 1e16 per second is assumed, and could be off by two or three powers of ten. Each 0.1 eV of error in the energy is about another, and r²SCAN+rVV10 mostly binds too strongly, so the true rate is probably higher, and may lie outside the range. A reaction may come first.", "150 °C": {"r²SCAN+rVV10": 6, "range_over_the_functionals": [6, 8]}, "300 °C": {"r²SCAN+rVV10": 9, "range_over_the_functionals": [9, 10]}}, "in_r²SCAN+rVV10": {"geometry": {"about": "A bond here is a distance within 0.4 Å of the sum of two covalent radii, or 0.3 Å with H, and a partial one within about 0.7 Å.", "binding": "Its Cl is near enough to the surface's Ru for a long or partial bond.", "bonds_to_the_surface": {"adsorbate Cl (which had bonds to 1 Mo) to surface Ru (which had 3 H among its neighbours)": {"ang": [3.0], "bond_index_ICOBI": [0.1]}}, "height_of_its_lowest_Cl_over_the_outermost_Ru_ang": 3.04, "its_most_changed_bonds_free_and_adsorbed_ang": {"Mo–Cl": [[2.306, 2.425], [2.235, 2.256], [2.235, 2.253], [2.222, 2.234]]}, "largest_move_in_the_slab_but_for_H_ang": {"Ru": 0.05}, "shortest_distance_to_its_periodic_images_ang": 6.99}, "parts_of_the_energy_eV": {"straining_the_slab": 0.07, "straining_the_adsorbate": 0.11, "joining_the_two_in_those_shapes": -1.02}, "rVV10's_term_within_the_whole_eV": -0.49, "bader_charges_e": {"net_on_the_adsorbate's_atoms": -0.42, "at_its_closest_bonds_before_and_after": {"adsorbate Cl (which had bonds to 1 Mo)": [-0.46, -0.55], "surface Ru (which had 3 H among its neighbours)": [0.21, 0.27]}}, "dipole_of_the_free_adsorbate_debye": 0.6, "work_function_clean_and_covered_eV": [5.08, 6.19], "d_band_centre_of_the_clean_site_from_the_fermi_level_eV": {"Ru": -1.82}, "moments_muB": {"free_adsorbate": 1.0, "clean_slab": 0.0, "slab_with_the_adsorbate": 1.58, "of_which_on_the_adsorbate_by_hirshfeld": 1.53}, "vibrations": {"about": "Harmonic and unscaled. The slab is fixed. Modes against the surface are rough, and those under 100 cm⁻¹ aren't listed.", "free_per_cm": [442, 415, 394, 383, 321, 184, 177, 175, 147, 123], "adsorbed_per_cm": [428, 403, 372, 349, 245, 172, 161, 158, 143, 141], "change_of_zero_point_energy_on_adsorption_eV": 0.0}, "other_relaxed_structures": [{"binding": "No atom of it is within bonding distance of the surface, and it has no ordinary hydrogen bond.", "energy_from_the_same_zero_eV": -0.81}, {"binding": "1 of its Cl is bonded to 2 Ru of the surface. Within the slab 2 Ru–H bonds opened.", "closest_bonds": ["adsorbate Cl (which had bonds to 1 Mo) to surface Ru (which had 3 H among its neighbours), 2.63 Å", "adsorbate Cl (which had bonds to 1 Mo) to surface Ru (which had 3 H among its neighbours), 2.65 Å"], "energy_from_the_same_zero_eV": -0.58}], "structure": {"about": "In Å, from the slab's nearest atom, with z along the outward normal.", "cell_ang": [[10.788, 0.0, 0.0], [-5.394, 9.343, 0.0], [0.0, 0.0, 28.0]], "adsorbate": ["Mo -2.80 1.88 3.54", "Cl -4.51 0.80 2.54", "Cl -1.30 0.71 2.05", "Cl -4.24 2.98 4.95", "Cl -1.70 0.93 5.24", "Cl -2.08 3.81 2.64"], "nearest_atoms_of_the_slab": ["H 0.00 0.00 0.00", "H -2.87 0.00 0.01", "H -1.45 2.48 0.01", "H -5.53 0.04 0.01", "H -2.81 4.76 0.01", "Ru -1.45 0.84 -0.95", "H -4.14 2.42 0.03", "H -0.10 4.74 0.04", "Ru -4.15 0.84 -1.00", "H -1.45 -2.26 0.04", "H 1.23 2.39 0.04", "H -6.83 2.39 0.04", "Ru -2.80 3.18 -1.00"]}}, "as_the_other_functionals_relaxed_it": {"rev-vdW-DF2": {"lattice_longer_by_percent": 0.5, "binding": "No atom of it is within bonding distance of the surface, and it has no ordinary hydrogen bond.", "distance_from_its_Cl_to_Ru_ang": 3.4}, "vdW-DF2": {"lattice_longer_by_percent": 3.6, "binding": "No atom of it is within bonding distance of the surface, and it has no ordinary hydrogen bond.", "distance_from_its_Cl_to_Ru_ang": 3.6}}, "orbital_levels_from_the_vacuum_eV": {"about": "An empty level within 1.2 eV of the vacuum is left out.", "r²SCAN+rVV10": {"free_adsorbate": {"highest_filled": -6.44, "lowest_empty": -5.95}}}, "runs_below": "They are those on the slab with its adsorbate, and any that ran out of memory. The references' had like inputs, and are left out with their warnings. The first steps were stopped after six on purpose, which the DFT code can call a failure.", "run_times": ["relaxations with a learned potential, and not DFT (86 atoms): 21 s on one shared H100.", "search for poses with the learned potential PET-MAD-S 1.6.0 and D3 (86 atoms): 660 s on 16 vCPUs (AMD EPYC).", "r²SCAN+rVV10 first steps from several poses in the DFT code, 3 runs (86 atoms): 1,556 to 4,360 s each on 8 vCPUs (Intel Xeon).", "r²SCAN+rVV10 relaxation, 4 runs (86 atoms): 352 to 1,353 s each on 8 vCPUs (Intel Xeon).", "run in the DFT code that needed more memory, 2 runs: 585 to 1,920 s each on 8 vCPUs (Intel Xeon).", "r²SCAN+rVV10 forces at displaced structures, for vibrations, in the DFT code (86 atoms): 3,564 s on 16 vCPUs (AMD EPYC).", "r²SCAN+rVV10 single point, 4 runs (86 atoms): 497 to 1,719 s each on 16 vCPUs (AMD EPYC, Intel Xeon).", "rev-vdW-DF2 relaxation (86 atoms): 849 s on 8 vCPUs (Intel Xeon).", "rev-vdW-DF2 single point (86 atoms): 384 s on 16 vCPUs (Intel Xeon).", "vdW-DF2 relaxation (86 atoms): 709 s on 16 vCPUs (Intel Xeon).", "vdW-DF2 single point (86 atoms): 718 s on 16 vCPUs (Intel Xeon)."]}